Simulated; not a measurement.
{"material": "amorphous Ti₅₁Pb₄₀Nb₉ oxide", "nominal_atomic_percent": {"Nb": 3.4, "O": 62.19, "Pb": 15.12, "Ti": 19.28}, "how_its_cells_were_made": "The learned potential PET-MAD-S 1.6 cooled 6 melts of about 100 atoms (starting temperature 3200 to 3900 K) at 69 to 85 K/ps, with its pressure corrected to DFT's, to 45% of their starting temperature, and then to 300 K in a few ps. VASP, in r²SCAN+rVV10 without spin, then relaxed each glass's atoms and volume at 0 K. Springs kept the hot anions from pairing. So fast a quench leaves more disorder than a real glass has, and the composition may really crystallise or unmix.", "cell": "Number 1 of 6. One cell's values scatter about the glass's.", "atoms_in_the_cell": {"Nb": 4, "O": 63, "Pb": 15, "Ti": 19}, "structure": {"method": "A learned potential's quench, last relaxed in r²SCAN+rVV10 by our DFT code.", "cubic_cell_side_angstrom": 11.463, "positions_angstrom": {"Nb": [[1.86, 9.35, 6.26], [2.27, 10.8, 10.76], [2.44, 1.14, 6.78], [2.92, 6.85, 8.01]], "O": [[1.11, 2.21, 7.6], [10.36, 1.25, 6.22], [4.67, 6.3, 8.58], [11.24, 11.39, 3.62], [0.57, 4.64, 5.15], [7.54, 5.12, 7.92], [4.65, 1.81, 2.9], [6.07, 4.35, 11.17], [10.1, 3.62, 7.9], [8.54, 8.18, 4.41], [2.62, 1.92, 5.15], [1.69, 9.08, 0.09], [5.37, 9.45, 4.77], [10.38, 6.51, 5.46], [1.17, 7.92, 7.39], [6.57, 10.06, 0.38], [0.98, 11.14, 6.43], [0.83, 7.21, 3.39], [3.81, 6.71, 4.36], [3.94, 1.69, 7.68], [6.44, 7.15, 3.32], [0.6, 4.59, 2.49], [1.46, 10.41, 9.14], [2.71, 6.11, 1.7], [10.73, 2.12, 1.07], [8.09, 10.17, 9.49], [3.79, 3.75, 0.89], [2.5, 1.35, 10.5], [4.01, 9.96, 10.4], [9.66, 6.05, 2.97], [1.18, 3.84, 11.17], [8.53, 0.66, 2.26], [8.92, 1.39, 8.25], [8.98, 8.04, 10.71], [3.77, 11.41, 0.99], [9.05, 10.64, 5.5], [7.96, 1.03, 10.81], [5.69, 0.03, 9.44], [7.84, 2.86, 6.44], [5.16, 4.43, 6.33], [7.72, 6.08, 1.29], [7.53, 1.17, 4.54], [3.54, 8.27, 6.9], [9.79, 10.75, 0.3], [1.96, 2.35, 1.7], [2.15, 7.04, 9.68], [0.93, 0.08, 0.54], [6.22, 7.08, 6.23], [2.43, 5.31, 7.11], [11.32, 9.21, 5.51], [11.15, 1.68, 9.88], [3.55, 8.68, 2.23], [7.04, 0.16, 7.14], [9.41, 8.11, 7.51], [9.41, 3.2, 3.75], [3.32, 10.77, 6.55], [2.31, 9.04, 4.54], [8.62, 8.82, 1.78], [8.08, 2.92, 1.19], [6.7, 3.62, 3.63], [6.64, 2.52, 9.07], [8.57, 3.73, 10.16], [5.37, 1.69, 0.03]], "Pb": [[5.65, 5.1, 1.83], [5.25, 10.0, 7.41], [11.41, 5.47, 7.21], [5.51, 2.26, 5.26], [4.06, 2.93, 9.59], [8.2, 4.74, 5.08], [11.41, 9.88, 1.81], [3.75, 10.63, 3.44], [3.63, 7.79, 0.01], [2.87, 4.42, 5.04], [7.59, 10.3, 3.66], [0.23, 8.49, 9.58], [7.74, 7.92, 8.86], [9.52, 4.77, 0.64], [0.24, 2.36, 3.46]], "Ti": [[9.25, 1.08, 0.68], [8.39, 1.03, 6.25], [9.76, 8.21, 5.75], [10.79, 1.99, 8.09], [2.66, 7.37, 3.07], [8.39, 9.55, 11.46], [0.79, 1.94, 11.32], [7.48, 0.36, 9.07], [3.88, 1.89, 1.37], [2.02, 4.25, 1.23], [5.29, 11.17, 11.21], [8.23, 7.23, 2.61], [5.89, 5.65, 7.33], [5.41, 7.65, 4.7], [10.84, 11.07, 5.32], [8.0, 2.38, 3.08], [8.16, 3.41, 8.38], [11.31, 5.78, 3.78], [6.99, 2.91, 10.96]]}}, "density": {"method": "The volume that VASP's r²SCAN+rVV10 gave after the learned potential's quench.", "known_error": "It was 4% from the measured density (root mean square) in 45 oxide glasses and dense films.", "g_per_cm3": 5.95}, "thermal_conductivity": {"method": "Calculated by the harmonic theory of Allen and Feldman, in r²SCAN+rVV10 without spin, by our plane-wave PAW DFT code. That relaxed the cell's atoms again at its volume, to 0.003 eV/Å, and found its force constants by perturbation theory, at 500 eV and Γ. They were interpolated to 4×4×4 wavevectors, with the long-ranged forces of the Born charges. A mode's diffusivity sums its couplings to the others by the heat flux, and we gave that sum's delta function a Gaussian's standard deviation of 0.97 meV, which is four spacings of the lower half of the modes. The modes have Bose–Einstein statistics, and the structure is frozen at every temperature. Anharmonicity, the long free paths of sound waves, any electrons' heat and a film's interfaces are left out.", "known_error": "It usually reads low, and it failed its check on films. For about 55 bulk oxide glasses at room temperature, it gave a median 0.8 of the measured value, and 0.65 to 1.1 for eight in ten. About a quarter of those were measured as diffusivities, which we multiplied by our own heat capacities. For 19 oxide and nitride films the median was 0.8 too, but that range was 0.5 to 1.6, and it predicted the changes between one laboratory's films no better than assuming none. In–Zn and In–Ga–Zn oxides read 0.45 to 0.75, and no oxide of Hf or Zr could be checked. Other temperatures are nearly unchecked, and the cold values can be much lower still, as Si₃N₄'s was at 100 K.", "at_300_k_w_per_m_k": 0.642, "along_x_y_and_z_at_300_k_w_per_m_k": [0.663, 0.616, 0.648], "by_temperature_w_per_m_k": {"100 K": 0.322, "150 K": 0.445, "200 K": 0.534, "250 K": 0.597, "300 K": 0.642, "400 K": 0.7, "500 K": 0.732, "600 K": 0.751}}, "dielectric_response": {"method": "Perturbation theory in r²SCAN+rVV10 by our DFT code, on a shifted 2×2×2 mesh, with the ions' part from the harmonic modes at Γ. One soft mode can dominate that part in a cell.", "known_error": "These weren't themselves checked against measurements. In 356 oxide cells both constants were a median 2% above those of a method in VASP, whose static constant erred by about 25% against measured oxides. That one was 1.6 to 1.8 times too high for five of nine films with much La or Zr, and only 0.4 to 0.6 of the four highest measured constants, those of Nb₂O₅, SrTa₂O₆, LaLuO₃ and a bismuth borate.", "electronic_dielectric_constant": 4.92, "static_dielectric_constant": 24.5, "mean_born_charges_e": {"Nb": 5.33, "O": -2.56, "Pb": 3.27, "Ti": 4.79}}, "run_times": ["r²SCAN+rVV10 relaxation, perturbation theory with a field and Allen–Feldman sums in our DFT code (101 atoms): 765 s on 16 vCPUs (AMD EPYC)."]}